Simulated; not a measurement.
{"formula": "Zr2Ga", "space_group": "I4/mcm", "property": "relaxed structure and ground state", "method": {"name": "r²SCAN", "program": "dft", "in_general": "The crystal is relaxed with density functional theory in a plane-wave PAW code, using r²SCAN, a meta-GGA functional, with spin. DFT starts from a learned potential's guess (PET-MAD or PET-OMat) where that lies near the starting structure, and from the starting structure too where the guess goes far. A few collinear magnetic orders are tried wherever a moment survives, and the relaxation keeps the starting symmetry unless such an order lowers it. All this is at 0 K, for perfectly ordered crystals, without zero-point energy, spin–orbit coupling, a Hubbard U or long-range dispersion forces."}, "structure": {"cell": {"a": 6.7, "c": 5.441}, "sites": [["Zr", "8h", 0.154, 0.654, 0], ["Ga", "4a", 0, 0, 0.25]], "relaxed_in": "r²SCAN", "starting_structure": "a measured one from the Crystallography Open Database", "before_relaxation": {"space_group": "I4/mcm", "cell": {"a": 6.708, "c": 5.437}, "sites": [["Zr", "8h", 0.1543, 0.6543, 0], ["Ga", "4a", 0, 0, 0.25]]}}, "values": {"volume_Å3_per_atom": 20.35, "density_g_per_cm3": 6.86, "formation_energy_eV_per_atom": -0.53, "cohesive_energy_eV_per_atom": 5.27, "band_gap_eV": 0.0, "magnetic_order": "none"}, "measured": ["Measured at an unlisted temperature: a = 6.708 Å and c = 5.437 Å (Havinga et al., Journal of the Less-Common Metals 27, 169, 1972; COD 1524521). The relaxed volume is 0.2% smaller. In the measured cell, the relaxed fractional coordinates put every atom within 0.01 Å of its measured place."], "notes_on_the_results": {"notes": ["Relaxed Zr₂Ga: space group I4/mcm, 6 atoms in the primitive cell, 20.35 Å³ per atom, 6.86 g/cm³", "Neighbours: Zr has 4 Ga at 2.88 Å and 11 Zr (1 at 2.92 and 10 at 3.27 to 3.59 Å). Ga has 2 Ga at 2.72 Å and 8 Zr at 2.88 Å.", "Formation energy: −0.530 eV per atom, from ω-Zr (space group P6/mmm, lower in r²SCAN than its usual form) and α-Ga (space group Cmce).", "Magnetism: no moments. No lower state came from starting with parallel or opposed spins.", "Band gap (r²SCAN): none, so it is a metal. The density of states at the Fermi level, averaged over about 0.1 eV, is 0.85 per eV per atom."]}, "run_times": {"this_calculation": ["r²SCAN single point, 11 runs: from 3 s (6 atoms, 256 k-points, light settings) to 25 s (6 atoms, 256 k-points, spin-polarised, light settings) on 4 vCPUs, summing to 2.0 min.", "r²SCAN relaxation (6 atoms, 7×7×7 k-mesh, 7 steps): 12 s on 4 vCPUs (AMD EPYC).", "r²SCAN relaxation (6 atoms, 9×9×9 k-mesh, 4 steps): 7 s on 16 vCPUs (AMD EPYC).", "r²SCAN single point with band energies (6 atoms, 7×7×7 k-mesh, bands at 163 k-points): 7 s on 4 vCPUs (AMD EPYC).", "Together these used 11 vCPU-minutes."]}}